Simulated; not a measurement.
{"formula": "Ba2InGa4Sn3", "space_group": "P-4m2", "property": "optical response and colour of a metal", "method": {"name": "r²SCAN", "program": "dft", "known_error": "In our tests on 21 metals, its reflectance near 633 nm missed the measured one by 4 percentage points in the median, but by 19 to 28 in copper, TiN and AuAl₂, and in an earlier test by 38 in VN."}, "notes": ["The spectrum is that of independent particles, without local fields or spin–orbit coupling. The free electrons' damping isn't calculated, but taken as 0.1 eV. The transitions between bands are smeared by 0.1 eV, and their lifetimes, which would smooth peaks and dips, are left out.", "A reflectance is a flat surface's at normal incidence, and the colour is that of its mirror reflection in daylight. They and ε are means over polarisations. The film is free-standing and has that mean ε, and the sunlight is AM1.5G. The sphere is far smaller than the wavelength, and a value for a range is a mean over photon energy. The dip is the lowest clear local minimum from 390 to 750 nm, and its place is only rough.", "The lowest plasmon is taken as the first energy at which ε₁ rises through zero with an ε₂ under 2, or under 5 if that zero is sharp. The strongest peak of energy loss can lie far higher. Over 8 eV ε₁ often grazes zero, so the plasmon can be many eV wide, and another zero could have counted. Its energy hasn't been tested against measurement.", "The remaining notes are on the crystal's structure and ground state.", "r²SCAN puts grey tin, the reference for Sn, about 0.1 eV per atom too far below white tin, the metal (against the real difference in Mehl et al., arXiv:2010.07168). So a metal's formation energy can be about 0.1 eV too high for each Sn atom, as our fit to measured intermetallics also finds, with a wide scatter. That changes its energy above the hull only where elemental Sn is a competing phase."], "structure": {"cell": {"a": 5.047, "c": 10.648}, "sites": [["Ba", "2g", 0, 0.5, 0.2561], ["In", "1a", 0, 0, 0], ["Ga", "1c", 0.5, 0.5, 0.5], ["Ga", "1d", 0, 0, 0.5], ["Ga", "2g", 0, 0.5, 0.876], ["Sn", "1b", 0.5, 0.5, 0], ["Sn", "2g", 0, 0.5, 0.6203]], "relaxed_in": "r²SCAN", "starting_structure": "a calculated one from the Alexandria database"}, "values": {"unscreened_plasma_energy_of_free_electrons_eV": 4.71, "least_unscreened_plasma_energy_over_polarisations_eV": 1.23, "polarisation_of_plasmon_and_onset": "across c", "lowest_plasmon_eV": 11.47, "interband_onset_eV": null, "reflectance_percent": {"450 nm": 62, "550 nm": 62, "633 nm": 57, "650 nm": 56}, "permittivity_at_633_nm": {"ε1": 6.9, "ε2": 27}, "dip_in_reflectance": {"wavelength_nm": 700, "reflectance_percent": 55}, "interband_ε2": {"0.5 eV": 62, "0.75 eV": 39, "1 eV": 25, "1.25 eV": 19, "1.5 eV": 20, "2 eV": 28, "3 eV": 17, "5 eV": 4.9}, "colour_CIELAB": {"L*": 82, "a*": -2, "b*": -1, "C*": 3}, "sunlight_absorbed_by_an_opaque_piece_percent": 37, "daylight_through_a_10_nm_film_percent": 15, "width_of_hyperbolic_range_eV": 0.24, "absorption_of_a_small_sphere_in_water_um2_per_um3": {"400 to 700 nm": 11, "700 to 1350 nm": 4.6}, "mean_interband_ε2_from_800_to_2500_nm": 29}, "ground_state": {"method": "r²SCAN", "program": "dft", "energy_above_hull_meV_per_atom": 31, "magnetic_order": "none"}, "notes_on_the_results": {"notes": ["The free electrons' plasma energy is 4.71 eV (5.7 across c and 1.2 along c). The plasmon is given for light polarised across c, where the crystal conducts best. That polarisation's ε₁ first rises through zero at 1.91 eV, but with an ε₂ of 23 that is too damped to count as a plasmon. The lowest zero that is sharp, or has little loss, is the plasmon at 11.47 eV.", "Up to 8 eV, the mean ε₂ of the transitions between bands has a local peak of 29 at 2.1 eV. For light polarised across c, the ε₂ of the transitions between bands is already over 1 at 0.3 eV, the lowest energy that is looked at, so no onset is given. A clear window, in which it stays under 1 just above the plasmon, is looked for only where the plasmon lies under 5 eV.", "The absorption of a small sphere of it in water has no strong, clear peak between 0.5 and 5 eV, but rises to 93 μm² per μm³ by 5 eV. The sphere's plasmon needs ε₁ near −3.5 and a small ε₂.", "From 0.93 eV to 1.17 eV the crystal is hyperbolic: ε₁ is negative for one polarisation and positive for another, and in both larger in size than ε₂. The loss matters least at 1.04 eV, where ε is −33 + 29i across c and 19 + 17i along c. Its lower end is set by the positive ε₁, and just beyond it ε is 19 + 19i along c. Its upper end is set by the negative ε₁, and just beyond it ε is −23 + 23i across c."]}, "run_times": {"this_property": ["r²SCAN single point with independent-particle optics (10 atoms, 216 k-points, 151 bands, k·p interpolation between the k-points): 1.9 min on 4 vCPUs (AMD EPYC)."]}}